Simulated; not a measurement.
{"formula": "MnWO4", "space_group": "P2/c", "property": "the elastic constants, and the bulk, shear and Young's moduli", "method": {"name": "small strains, starting from the crystal as relaxed in revTPSS", "program": "VASP 6.6.1", "run_in": "revTPSS", "as_run": ["VASP strained the relaxed crystal, in revTPSS."], "in_general": "The cell is strained slightly along each independent direction, its atoms are relaxed, and the elastic constants are read from the stresses, in the ground state's own method and magnetic order. The moduli are Hill's means for a dense polycrystal at 0 K. They say how a perfect crystal gives at first, and nothing of when it yields or breaks. Our DFT code, VASP or ABINIT gives the forces and stresses, and our own scripts fit the constants to them. Outside our DFT code they also relax the atoms, and they correct VASP's stress for its cutoff."}, "notes": ["VASP strained the relaxed crystal, in revTPSS."], "structure": {"cell": {"a": 4.765, "b": 5.736, "c": 4.99, "beta": 91.15}, "sites": [["Mn", "2e", 0, 0.1772, 0.25], ["W", "2f", 0.5, 0.6783, 0.25], ["O", "4g", 0.2433, 0.124, 0.6009], ["O", "4g", 0.2849, 0.3945, 0.0615]], "relaxed_in": "revTPSS", "starting_structure": "a measured one from the Crystallography Open Database"}, "values": {"bulk_modulus_in_GPa": 131, "shear_modulus_in_GPa": 57, "Young's_modulus_in_GPa": 149}, "notes_on_the_results": {"notes": ["Elastic constants in GPa (atoms relaxed under strains of about 1%, x along a and y in the plane of a and b): C₁₁ = 190, C₁₂ = 89.2, C₁₃ = 102, C₂₂ = 182, C₂₃ = 92.3, C₃₃ = 263, C₄₄ = 65.9, C₅₅ = 69.3, C₆₆ = 43.2, C₁₅ = 7.6, C₂₅ = −5.9, C₃₅ = 17.4, C₄₆ = −11.0.", "A polycrystal, by Hill's mean: bulk modulus 131 GPa, shear modulus 56.9 GPa, Young's modulus 149 GPa, Poisson's ratio 0.31."]}, "run_times": {"this_calculation": ["The learned potential PET-OMat, finite-difference Hessian to precondition DFT's relaxation, 9 runs (24 atoms): 8 to 12 s each on 4 vCPUs (AMD EPYC), summing to 93 s.", "VASP, revTPSS relaxation in a fixed cell for the elastic constants, 9 runs (24 atoms, 72 k-points, spin-polarised): from 8.2 min (2 steps) to 37 min (10 steps) on 32 vCPUs, summing to 3.6 h.", "Together these used 114 vCPU-hours."]}}